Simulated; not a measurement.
{"formula": "FePd4In", "space_group": "C2/m", "property": "magnetic ground state among collinear orders", "method": {"name": "r²SCAN", "program": "dft", "known_error": "On metals of V to Ni other than oxides and halides in our tests, it told rightly whether a magnet has a net moment or is an antiferromagnet in 82 of 96, made strong magnets' net moments 14% too large on average, and gave moments to 13 of 22 that have no magnetic order. Its competing phases and elements may have used any of our builds. Put on one zero, their energies agreed within 0.13 meV per atom in nine of ten, but about one magnetic run in fifty ended in another state."}, "notes": ["The moments are spins alone, and a site's is that within a sphere whose radius is about 0.4 of its atom's shortest bond.", "A label such as Pd1 counts that element's sites, in the structure's order.", "Moments that are too large can reverse the polarisation's sign, as they do in iron.", "r²SCAN puts the magnetic metals Cr, Fe and Co too low in energy beside many of their compounds, so one that has been made can seem unstable, most of all where that element is among its competing phases.", "In our tests r²SCAN made most magnetic metals' net moments too large, a few by over half. A weak moment can be several times too large, and even a large one may not be real."], "caution": "Some of these results are doubtful; see the notes after them.", "values": {"magnetic_order": "ferromagnetic", "kind_of_order_is_decided_in_this_method": true, "net_moment_μB_per_formula_unit": 3.78, "magnetisation_T": 0.48, "site_moments_μB": {"Fe": 3.45, "Pd1": 0.13, "Pd2": 0.12}, "spin_polarisation_at_fermi_level_percent": -38, "list_of_orders": [{"order": "parallel spins", "energy_meV_per_magnetic_atom": 0}, {"order": "spins opposed in half of the Fe–Fe pairs at 4.69 Å, none at 4.71 Å and none at 4.90 Å", "energy_meV_per_magnetic_atom": 30}, {"order": "spins opposed in all of the Fe–Fe pairs at 4.69 Å, none at 4.71 Å and none at 4.90 Å", "energy_meV_per_magnetic_atom": 37}, {"order": "spins opposed in none of the Fe–Fe pairs at 4.69 Å, all at 4.71 Å and half at 4.90 Å", "energy_meV_per_magnetic_atom": 46}]}, "structure": {"cell": {"a": 4.711, "b": 8.596, "c": 4.686, "beta": 104.01}, "sites": [["Fe", "2a", 0, 0, 0], ["Pd", "4g", 0, 0.3352, 0], ["Pd", "4h", 0, 0.1603, 0.5], ["In", "2d", 0, 0.5, 0.5]], "relaxed_in": "r²SCAN", "starting_structure": "a calculated one from the Alexandria database"}, "ground_state": {"method": "r²SCAN", "program": "dft", "energy_above_hull_meV_per_atom": 75}, "notes_on_the_results": {"notes": ["By their coarse meshes of k-points, the list's energies can be several meV off.", "The polarisation is averaged over about 0.1 eV, and is negative since it favours the minority spin.", "This is the lowest state found from nine collinear starts. The list's distances and energies, per Fe, are from rougher runs with fewer k-points, on the structure relaxed from parallel spins. With the two compared states relaxed and with the full k-points, the best other state of short period (spins opposed in all of the pairs at 4.69 Å, none at 4.71 Å and none at 4.90 Å) lies 35 meV per Fe higher. An order that turns over less often, as with two layers up and two down, or unevenly, as with one spin in four, lies closer to parallel spins, at +30 meV per Fe in the rougher runs, but isn't counted as the best other state. The list leaves out further states, from +47 up."]}}